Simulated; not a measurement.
{"formula": "RbLuZnTe2S", "space_group": "Cmcm", "property": "Bader charges", "method": {"name": "r²SCAN+rVV10, with Bader's analysis of the density", "program": "our DFT code", "known_error": "In our tests on over 100 crystals, our DFT code's and VASP's mean charges of an element differed by 0.01 e in the median, and by about 0.3 e at most, in perchlorates, where our DFT code's match a calculation with all the electrons."}, "notes": ["A Bader charge is not an oxidation state: in a salt it's usually smaller, and in an alloy it also counts how the atoms share the space.", "Our own script averages the atoms' charges, and gives any maximum of the density on a bond between two like atoms of a non-metal or metalloid to those atoms.", "The values leave out spin–orbit coupling.", "The remaining notes are on the crystal's structure and ground state.", "The gap in r²SCAN+rVV10 is typically 20 to 30% too narrow, by our tests.", "With spin–orbit coupling a gap in r²SCAN+rVV10 is usually too narrow, so it needn't be nearer the real one than the gap without."], "structure": {"cell": {"a": 4.177, "b": 15.633, "c": 10.761}, "sites": [["Rb", "4c", 0, 0.2735, 0.25], ["Lu", "4a", 0, 0, 0], ["Zn", "4c", 0, 0.5388, 0.25], ["Te", "8f", 0, 0.3671, 0.5504], ["S", "4c", 0, 0.9565, 0.25]], "relaxed_in": "r²SCAN+rVV10", "starting_structure": "a calculated one from the Open Quantum Materials Database"}, "values": {"mean_charges_e": {"Rb": 0.8, "Lu": 1.86, "Zn": 0.69, "Te": -1.07, "S": -1.23}, "mean_basin_volumes_Å3": {"Rb": 27.9, "Lu": 14.9, "Zn": 14.5, "Te": 44.1, "S": 30.1}}, "ground_state": {"method": "r²SCAN+rVV10", "program": "our DFT code", "energy_above_hull_meV_per_atom": 38, "magnetic_order": "none"}, "run_times": {"this_property": ["Our DFT code, r²SCAN+rVV10 single point with Bader charges (12 atoms, 120 k-points): 53 s on 4 vCPUs (Intel Xeon)."]}}